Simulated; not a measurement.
{"series": "on α-cristobalite SiO₂(101) with 4.9 single silanols per nm²: first a precursor of Si binds at O–H and loses OMe as MeOH; and in this step an H atom takes the grafted group's OMe, as MeOH", "what_changes": "the rest of the precursor", "about": "These values are gathered from the members' own records, and the series may have further members that aren't given here. A pair of members is compared in the methods that have both. The methods disagree on it if two put it in opposite orders, each by more than any stated margin, and it's otherwise too close to tell if one is within that margin. Signs are counted likewise. A percentage is null where the mean size is within the margin. Agreement between methods doesn't show that they're right.", "quantities": [{"quantity": "the reaction energy, in eV", "methods_and_checks": [{"for": ["Si(nPr)(OMe)₃"], "about": "Plane-wave PAW DFT on slabs in the DFT code, with no zero-point terms. A learned potential proposed the structures, r²SCAN+rVV10 converged them, and any other method is a single point on those. This sort of step hasn't been checked against measurements. Where 17 of our saddles' energies from the gas were set against experiments, mostly for small molecules on silicon and metals, r²SCAN+rVV10 was off by 0.38 eV on average (70% of their mean size), and too low in 16. On the same structures the error was 0.30 eV (55%) in rev-vdW-DF2, 0.28 eV (51%) in RPBE. RPBE has no dispersion term, so can put a state that dispersion binds, as it does a large adsorbed molecule, far too high. The methods' agreement is therefore also counted without it. A value “on a cluster” is a hybrid's on the slab, corrected to the named method on a cluster that is cut from it, and so isn't independent of that hybrid's."}, {"for": ["SiPh(OMe)₃"], "about": "Plane-wave PAW DFT on slabs in the DFT code, with no zero-point terms. A learned potential proposed the structures, r²SCAN+rVV10 converged them, and any other method is a single point on those. This sort of step hasn't been checked against measurements. Where 17 of our saddles' energies from the gas were set against experiments, mostly for small molecules on silicon and metals, r²SCAN+rVV10 was off by 0.38 eV on average (70% of their mean size), and too low in 16. On the same structures the error was 0.30 eV (55%) in rev-vdW-DF2, 0.28 eV (51%) in RPBE. RPBE has no dispersion term, so can put a state that dispersion binds, as it does a large adsorbed molecule, far too high. The methods' agreement is therefore also counted without it."}], "members": [{"member": "Si(nPr)(OMe)₃", "note": "Its radical was aimed by rule.", "r²SCAN+rVV10": 0.84, "CCSD(T) on a cluster": 1.02, "HSE06-D3(BJ)": 0.81, "rev-vdW-DF2": 0.61, "RPBE": 0.09, "ωB97M-V": 1.04}, {"member": "SiPh(OMe)₃", "r²SCAN+rVV10": 0.98, "HSE06-D3(BJ)": 1.0, "rev-vdW-DF2": 0.8, "RPBE": 0.61, "ωB97M-V": 1.18}], "agreement": {"margin": 0.03, "all methods but CCSD(T) on a cluster and RPBE": {"on_each_member's_sign": {"agree": 2, "disagree": 0}, "on_each_pair's_order": {"agree": 1, "disagree": 0}}, "all methods": {"on_each_member's_sign": {"agree": 2, "disagree": 0}, "on_each_pair's_order": {"agree": 1, "disagree": 0}}, "HSE06-D3(BJ) against r²SCAN+rVV10": {"on_each_member's_sign": {"agree": 2, "disagree": 0}, "on_each_pair's_order": {"agree": 1, "disagree": 0}, "mean_difference": -0.005, "mean_absolute_difference_as_percent_of_the_mean_size": 2.7, "mean_absolute_difference_in_changes_between_members_as_percent_of_their_mean_size": 35.7}, "rev-vdW-DF2 against r²SCAN+rVV10": {"on_each_member's_sign": {"agree": 2, "disagree": 0}, "on_each_pair's_order": {"agree": 1, "disagree": 0}, "mean_difference": -0.205, "mean_absolute_difference_as_percent_of_the_mean_size": 22.5, "mean_absolute_difference_in_changes_between_members_as_percent_of_their_mean_size": 35.7}, "ωB97M-V against r²SCAN+rVV10": {"on_each_member's_sign": {"agree": 2, "disagree": 0}, "on_each_pair's_order": {"agree": 1, "disagree": 0}, "mean_difference": 0.2, "mean_absolute_difference_as_percent_of_the_mean_size": 22.0, "mean_absolute_difference_in_changes_between_members_as_percent_of_their_mean_size": 0.0}, "RPBE against r²SCAN+rVV10": {"on_each_member's_sign": {"agree": 2, "disagree": 0}, "on_each_pair's_order": {"agree": 1, "disagree": 0}, "mean_difference": -0.56, "mean_absolute_difference_as_percent_of_the_mean_size": 61.5, "mean_absolute_difference_in_changes_between_members_as_percent_of_their_mean_size": 271.4}}}]}